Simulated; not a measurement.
{"formula": "Ni4B3", "space_group": "C2/c", "property": "vacancy", "of": {"defect": "Ni vacancy", "site": ["Ni", "8f", 0.207, 0.4288, 0.7914], "charge": 0}, "method": {"name": "r²SCAN supercell, relaxed in a fixed cell", "program": "dft", "known_error": "In 25 pure metals the vacancy's energy was 0.3 eV from the measured one on average and up to 1.1 eV off; no alloy or metallic compound was checked, and of magnetic compounds only two oxides, whose O vacancies were 0.3 and 0.9 eV too high."}, "notes": ["It is in a supercell of 84 atoms that repeats every 9.3 Å.", "In the compound the chemical potential of Ni is at most its element's, and wherever it is lower, the vacancy costs less by as much.", "An element's sites are numbered in the order in which the structure lists them."], "values": {"formation_energy_with_its_atom_put_in_its_element_eV": 1.49, "the_same_with_no_atom_moved_eV": 1.69, "element_as": "ferromagnetic fcc Ni (space group Fm-3m)", "change_of_net_moment_muB": 0.0}, "structure": {"cell": {"a": 6.302, "b": 4.856, "c": 7.796, "beta": 101.69}, "sites": [["Ni", "8f", 0.0455, 0.2478, 0.4959], ["Ni", "8f", 0.207, 0.4288, 0.7914], ["B", "4e", 0, 0.919, 0.25], ["B", "8f", 0.2353, 0.0759, 0.9399]], "relaxed_in": "r²SCAN", "starting_structure": "a measured one from the Crystallography Open Database"}, "ground_state": {"method": "r²SCAN", "program": "dft", "energy_above_hull_meV_per_atom": 0, "magnetic_order": "none"}, "notes_on_the_results": {"notes": ["Of the sites that DFT relaxed, the cheapest is Ni2.", "Relaxing moves the nearest atoms: 5 B by 0.05 Å inwards on average.", "A learned potential (PET-OMat) gave DFT its first guesses, and found no other low minimum by pushing the atoms around this vacancy. Also relaxed: Ni1, 0.22 eV higher (its largest move is Ni's 0.08 Å). That comparison is only on the relaxation's coarser k-points."]}, "run_times": {"this_property": ["The learned potential PET-OMat, relaxations of a supercell with a vacancy (83 atoms, 2 defect positions): 2.0 min on 16 vCPUs (Intel Xeon).", "r²SCAN relaxation in a fixed cell, 3 runs (3×3×3 k-mesh): from 1.8 min to 1.9 min (both of those: 83 atoms, 4 steps) on 16 vCPUs (AMD EPYC), summing to 5.6 min.", "r²SCAN single point, 8 runs: from 20 s (14 atoms, 1,296 k-points) to 9.5 min (83 atoms, 216 k-points) on 16 vCPUs (AMD EPYC), summing to 25 min.", "r²SCAN single point (14 atoms, 162 k-points): 17 s on 4 vCPUs (AMD EPYC).", "Together these used 8.8 vCPU-hours.", "Its runs, timed or not, include those on the perfect crystal, but not any shared ones behind its element's energy."]}}